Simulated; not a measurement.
{"formula": "KTaB2O6", "space_group": "Pmn2_1", "property": "dielectric response", "method": {"name": "r²SCAN perturbation theory, at 0 K", "program": "dft", "known_error": "In our tests against measurements, in r²SCAN, electronic permittivities under 5, in transition metals' compounds, were typically 10% off (4 crystals), and static ones under 20 were 4% off (85, mostly measured at room temperature)."}, "notes": ["The indices and the reflectance, at normal incidence, hold well below the gap and above the vibrations, and the polarisability is by Clausius and Mossotti's relation. A single permittivity is a mean over directions, and the single index and the reflectance follow from the mean electronic permittivity. The principal indices are listed lowest first, and the birefringence is their spread.", "Tensors have x along a and y in the plane of a and b, and a Born tensor is that of the atom at its site's listed position, with a row for each direction of the field. An element's sites are numbered in the structure's order.", "The listed frequencies are harmonic, at Γ and transverse, with each degenerate set given once, and a negative one is imaginary. Stability away from Γ wasn't calculated.", "The static permittivity is for a cell that keeps its shape, so it leaves out any part from a piezoelectric strain.", "The values leave out spin–orbit coupling.", "The remaining notes are on the crystal's structure and ground state.", "In a wide-gap oxide of Ti, V, Nb, Ta, Mo or W, the gap in r²SCAN is typically 0 to 15% below the measured edge of absorption, by our tests."], "caution": "Some of these results are doubtful; see the notes after them.", "structure": {"cell": {"a": 7.429, "b": 3.91, "c": 9.285}, "sites": [["K", "2a", 0, 0.0279, 0], ["Ta", "2a", 0, 0.3125, 0.3923], ["B", "4b", 0.1661, 0.5156, 0.6808], ["O", "2a", 0, 0.5433, 0.7513], ["O", "2a", 0, 0.8414, 0.3929], ["O", "4b", 0.1833, 0.3617, 0.5509], ["O", "4b", 0.191, 0.3407, 0.2478]], "relaxed_in": "r²SCAN", "starting_structure": "a calculated one from the Materials Project"}, "values": {"static_permittivity": 11.6, "electronic_permittivity": 3.05, "ionic_permittivity": 8.58, "refractive_index": 1.75, "principal_refractive_indices": [1.733, 1.745, 1.761], "birefringence": 0.028, "reflectance_below_the_gap": 0.074, "electronic_polarisability_Å3_per_formula_unit": 13.1, "static_permittivity_tensor": [[10.6, 0, 0], [0, 13.2, 0], [0, 0, 11.1]], "electronic_permittivity_tensor": [[3.0, 0, 0], [0, 3.1, 0], [0, 0, 3.05]], "born_charges_e": [{"site": "K", "mean": 1.23, "tensor": [[1.3, 0, 0], [0, 1.14, 0.1], [0, 0.05, 1.24]]}, {"site": "Ta", "mean": 6.74, "tensor": [[5.84, 0, 0], [0, 8.04, 0.05], [0, 0.05, 6.34]]}, {"site": "B", "mean": 2.46, "tensor": [[3.26, 0.77, 0.63], [0.27, 1.18, 0.61], [0.64, 1.27, 2.95]]}, {"site": "O1", "mean": -1.66, "tensor": [[-2.85, 0, 0], [0, -0.69, -0.14], [0, -0.38, -1.44]]}, {"site": "O2", "mean": -2.75, "tensor": [[-1.04, 0, 0], [0, -6.07, 0.01], [0, 0.08, -1.15]]}, {"site": "O3", "mean": -2.02, "tensor": [[-1.83, -0.27, -0.93], [-0.03, -1.22, -0.44], [-0.89, -0.78, -3.0]]}, {"site": "O4", "mean": -2.22, "tensor": [[-3.06, -0.66, 1.65], [-0.35, -1.17, 0.23], [1.69, 0.54, -2.44]]}], "infrared_active_frequencies_cm-1": [58, 59, 86, 90, 93, 94, 109, 114, 136, 161, 186, 199, 212, 237, 238, 241, 262, 271, 284, 304, 335, 340, 345, 392, 524, 535, 589, 633, 637, 645, 672, 691, 702, 728, 730, 933, 938, 1080, 1199, 1319, 1329, 1353, 1369, 1519], "permittivity_that_each_adds": [0.6, 0.19, 0.24, 0.07, 0.97, 0.57, 0.03, 0.38, 0.04, 0.08, 0.03, 1.44, 0.01, 0.02, 0.05, 0.0, 0.85, 0.55, 0.41, 0.0, 0.0, 0.09, 0.31, 0.0, 0.1, 0.12, 0.03, 0.71, 0.0, 0.07, 0.0, 0.03, 0.02, 0.0, 0.0, 0.0, 0.0, 0.02, 0.21, 0.09, 0.23, 0.0, 0.01, 0.02], "other_optical_frequencies_cm-1": [-13, 84, 146, 158, 272, 294, 343, 556, 654, 672, 1065, 1202, 1315], "highest_polar_longitudinal_frequency_cm-1": 1536}, "ground_state": {"method": "r²SCAN", "program": "dft", "energy_above_hull_meV_per_atom": 13, "magnetic_order": "none"}, "notes_on_the_results": {"notes": ["Of the 8.58 that the ions add to the mean permittivity, 1.44 comes from the vibration at 199 cm⁻¹ (kinetic energy 72% O and 23% Ta), 0.97 from that at 93 cm⁻¹ (86% K) and 0.85 from that at 262 cm⁻¹ (73% O and 23% Ta).", "The lowest optical vibration's kinetic energy is 66% O, 12% B, 11% Ta and 10% K, and the highest one's 67% B and 33% O.", "The lowest frequency is too near zero to tell whether the crystal would distort, since for such a vibration a real one under 30 cm⁻¹ can't be told from an imaginary one.", "By site, the lowest vibration's kinetic energy is 45% O4, 12% B, 12% O1, 11% Ta and 10% K."]}, "run_times": {"this_property": ["r²SCAN DFPT Γ-point phonons, permittivity and Born charges with their ground state (20 atoms, 40 k-points, further k-points of its own for the field's response): 42 s on 16 vCPUs (AMD EPYC)."]}}